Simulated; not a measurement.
{"formula": "AgSe2Br6", "space_group": "P-1", "property": "refractive index and optical absorption", "method": {"name": "r²SCAN+rVV10 by independent particles, moved to HSE06's gap, without excitons, local fields, phonons or spin–orbit coupling", "program": "dft", "known_error": "We have no test on magnets, and in our tests on 54 other crystals with direct gaps over 1.2 eV, it missed the refractive index measured below the gap by 3% on average."}, "notes": ["The onsets share the error of HSE06's gap. We have no test on such magnets, and in our tests on 44 magnetic insulators of 3d metals HSE06 missed the measured gap by 0.7 eV on average.", "The remaining notes are on the crystal's structure and ground state.", "r²SCAN+rVV10 can choose the wrong magnetic order, or give one to a crystal that really has none."], "caution": "Some of these results are doubtful; see the notes after them.", "values": {"refractive_index_at_long_wavelengths": 3.19, "electronic_permittivity": 10.5, "refractive_index_at_589_nm": 1.77, "refractive_index_at_589_nm_by_polarisation": {"at 51° from b": 0.3, "at 27° from c": 2.21, "at 40° from b": 2.81}, "birefringence_at_long_wavelengths": 1.47, "birefringence_at_589_nm": 2.517, "abbe_number": null, "onset_of_direct_absorption_at_1_per_μm_eV": 0.89, "onset_above_band_gap_eV": 0.18, "onset_of_direct_absorption_at_10_per_μm_eV": 0.89, "direct_absorption_at_589_nm_per_μm": 11, "efficiency_of_an_ideal_solar_cell_0.5_μm_thick_by_direct_absorption_percent": 20.3}, "structure": {"cell": {"a": 4.161, "b": 7.791, "c": 8.819, "alpha": 102.39, "beta": 102.7, "gamma": 89.03}, "sites": [["Ag", "1a", 0, 0, 0], ["Se", "2i", 0.3503, 0.2366, 0.2357], ["Br", "2i", 0.0763, 0.4961, 0.2098], ["Br", "2i", 0.2533, 0.1966, 0.4757], ["Br", "2i", 0.3396, 0.1517, 0.8481]], "relaxed_in": "r²SCAN+rVV10", "starting_structure": "a calculated one, made by putting other elements into a structure from the Materials Project or the Crystallography Open Database and relaxing it with the learned potential PET-OMat"}, "ground_state": {"method": "r²SCAN+rVV10", "program": "dft", "energy_above_hull_meV_per_atom": 35, "magnetic_order": "antiferromagnetic"}, "notes_on_the_results": {"notes": ["Every transition is moved up by 0.58 eV, which makes the least direct gap 0.89 eV, as in HSE06. The band gap in HSE06 is 0.70 eV, and without phonons nothing is absorbed between the two.", "The transition across r²SCAN+rVV10's least direct gap is weak: its Kane energy 2|p|²/m is 0.19 eV, as a mean over polarisations. The first transition at that point whose mean Kane energy is 1 eV or more lies 2.90 eV higher. But absorption is strong just above that gap, so the transition across the least direct gap doesn't describe the edge.", "Up to 8 eV, the mean ε₂, smoothed by 0.1 eV, has peaks of 21 at 0.9 eV, 5.3 at 1.7 eV, 7.7 at 3.8 eV and 2.1 at 6.3 eV.", "Light of 589 nm lies above the direct gap, so the index there is the real part of a complex one, which we haven't tested and which can change fast with the wavelength. The mean index rises by 0.5603 from 656 to 486 nm, for an Abbe number of 1.4, which doesn't count, since the crystal absorbs at or near those wavelengths.", "The mean indices, the absorption, its onsets and the efficiency are from n and k averaged over the three principal polarisations, whose permittivities are the eigenvalues of the complex tensor. The electronic permittivity is the mean of those eigenvalues in the static limit, and so needn't be the mean index squared. At 589 nm the three polarisations have indices of 0.30, 2.22 and 2.80, and coefficients 4πk/λ of 27, 4.4 and 2.6 per μm. The principal polarisations aren't all linear here, so their indices differ from those of linear ones, which give the birefringence. Where the polarisations differ much, a real film or powder can be far from their mean, depending on its grains' size and orientation. For the first polarisation, ε₁ is negative, and a flat face would reflect 63% of the light, so the coefficient says how fast light dies away inside the crystal, and not how much of a beam is absorbed. Strong transitions at lower photon energies push at least one polarisation's ε₁ near or below zero there. Local fields and those transitions' lifetimes would move and weaken that resonance, so the values at this wavelength are only rough.", "Sunlight (AM1.5G) offers 60.5 mA/cm² above the band gap of 0.70 eV, of which a film 500 nm thick on a mirror, with no reflection at its front, absorbs 51.9 by direct transitions. With only the radiative loss of a perfect absorber with that gap, a film's efficiency would be 20.3%. That is as uncertain as the absorption near the edge.", "The shift exceeds the gap that it corrects, so the strength of the absorption near the edge is uncertain. Where that absorption is strong, the index is uncertain too, even at long wavelengths. In a magnet one shift for all transitions is crude, and those within an ion's own shell, which colour many such crystals, are missing. Local fields would lower the index and the absorption most for light polarised perpendicular to its chains.", "The remaining notes are on the crystal's structure and ground state.", "In r²SCAN+rVV10, a gap as narrow as this crystal's is often half the real one, or less."]}, "run_times": {"this_property": ["HSE06 single point with band energies, 2 runs (18 atoms, 18 k-points, spin-polarised): 53 s (bands at 11 k-points) and 53 s (bands at 7 k-points) on 32 vCPUs (Intel Xeon).", "PBEsol+U single point (18 atoms, 6 k-points, spin-polarised): 9 s on 4 vCPUs (Intel Xeon).", "HSE06 single point (18 atoms, 18 k-points, spin-polarised): 26 s on 32 vCPUs (Intel Xeon).", "r²SCAN+rVV10 single point with independent-particle optics (18 atoms, 180 k-points, 189 bands, k·p interpolation between the k-points, spin-polarised): 5.4 min on 16 vCPUs (Intel Xeon).", "r²SCAN+rVV10 single point with independent-particle optics (18 atoms, 180 k-points, 1 k-point for the optics, 24 empty bands, spin-polarised): 2.5 min on 16 vCPUs (Intel Xeon).", "Together these used 3.3 vCPU-hours."]}}